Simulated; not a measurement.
{"series": "Guests making the same hops into vacancies of amorphous Pd₇₈Cu₆Si₁₆, in which only the guest changes", "guest": "W", "host": "amorphous Pd₇₈Cu₆Si₁₆", "what": "One W atom on a site of Pd, hopping into a vacancy of that site's element beside it. A real glass needn't diffuse by vacancies, which can close up, above all when it's warm.", "method": "Plane-wave PAW DFT in our DFT code, in neutral cells at the host's own lattice, with a Gaussian smearing of 0.1 eV and no vibrational terms. r²SCAN relaxed the atoms to about 0.025 eV/Å, and ran climbing-image elastic bands to 0.06, at the one k-point (¼, ¼, ¼) and without the program's default test that a top has only one unstable direction. Its energies are single points with a search for lower electronic states, on a shifted 2×2×2 mesh, with a smooth cutoff centred on 510 eV, and are extrapolated to no smearing. PBEsol and RPBE have the same structures, scaled to the host's volume in that functional, with no relaxation or search of their own, so a very low barrier can come out negative. They start from r²SCAN's state, or for a foreign guest from V to Ni afresh, with a moment on it.", "search": "The learned potential PET-MAD-S 1.6 tried 24 random vacancies, each with up to three of its nearest like atoms. 19 stayed open at both ends of a hop with a barrier, and each took its easiest such hop. r²SCAN ran 12 of them for the host's own atom, and these are among those that it confirmed. So they aren't a fair sample of all its sites, and probably favour that atom over a guest. A guest starts from that atom's band. The potential also relaxed three bowed paths for it, and r²SCAN ran the lowest that went another way, if that was about as low. Other neighbours' hops, and the vacancy's way back round the guest, weren't tried.", "definitions": "The substitution energy is that of exchanging a host atom for the guest, with both elements as reservoirs. It and the binding count from any lower state to which the host relaxed once its atom was put back (host_settled_by_eV). A vacancy's formation energy is against its own element too. The binding is positive where the guest makes the vacancy cheaper to form. The barrier is the path's top over its start. The activation over the host's own atom is the guest's barrier, less that atom's on the same hop and less the binding. An element's reference is its crystal, relaxed in each functional: body-centred cubic W; face-centred cubic Pd (μB an atom: 0.4 in r²SCAN, 0.2 in PBEsol, 0.4 in RPBE, though the real metal is no magnet). A rate is (kT/h) exp(−barrier/kT), with that prefactor assumed, for a guest that is already at the start. It ignores the hop back, and so is no rate of diffusion. Neighbours lie within 0.45 Å of the sum of the two covalent radii. Charges and volumes are Bader's, and are null where the program warned of unstable basins at or beside the guest, and for Be, whose charges proved erratic. Moments are Hirshfeld's, and in a host that is otherwise no magnet a small one on the cell alone may be an artefact. atoms_near lists those within 3.6 Å of the guest, by their x, y and z from it in Å. band is at the one k-point, and gives each image's distance of the guest from its start in Å, and its energy in eV. Of the other bands, an unfinished one was usually stopped as too high, so its top is no saddle, and one to no well ends under 0.05 eV below its top. band's_warnings are the program's own codes. estimated_change_at_a_relaxed_volume_eV comes from the pressures and the bulk modulus, and isn't included in any value.", "lab_check": "This missed its check. In 16 cases in Pd–Cu–Si and Fe–Ni–B glasses, changes between guests in the main method's mean activation over the host's own atom were set against those in measured activation energies of diffusion (as tabulated by Faupel et al., Rev. Mod. Phys., 2003). They were off by a mean of 0.92 eV, or 105% of their measured size, and 20 of the 45 over 0.3 eV had the right sign. No barrier, binding, substitution energy or vacancy's energy was checked by itself.", "known_errors": "Sites differ, and one guest's barriers in one host scatter by a median 60% of their mean. A missed path leaves a barrier too high. Twice as many bowed paths from another seed moved 48 barriers by a mean of 0.000 eV (0.0% of their mean size). Going from the one k-point to the mesh moved 1309 barriers of voids and vacancies by a mean of 0.05 eV (5% of their mean size), and a 3×3×3 mesh then moved 16 voids' barriers by a mean of 0.02 eV (1% of their mean size). VASP's r²SCAN, on the same structures, differed from 23 barriers by a mean of 0.005 eV (0.5% of their mean size). The test of a top's order left 13 voids' barriers unchanged, 12 of them in metallic glasses. Three more, in trial cells of nitrides, gave no comparison, as the repeat found a lower start. No larger cell was tried.", "the_host": {"cells": "3 periodic cells with no surface, chosen from four or five for a low energy and no strong Bragg peak, though so small a cell can be partly ordered or demixed. Learned potentials quenched them from the melt (NEP89, under 1 GPa, at about 2 and 30 K/ps). The learned PET-MAD-S 1.6 annealed each briefly and kept whichever of 480 or more local disturbances, swaps of unlike atoms among them, lowered it, and r²SCAN relaxed it to about zero stress. Such a glass can still settle further, and a deposited film can be more porous, less pure or crystalline.", "atoms_in_a_cell": {"Cu": 6, "Pd": 78, "Si": 16}, "in_r²SCAN_without_spin": {"density_g_cm3": 10.33, "one_cell's_rough_bulk_modulus_GPa": 170, "states_at_the_Fermi_level_per_eV_and_atom": 0.42, "mean_Bader_charges_e": {"Cu": 0.23, "Pd": -0.25, "Si": 1.13}}}, "over_the_hops": {"on_Pd_sites": {"substitution_energy_eV": {"count": 4, "mean": {"r²SCAN": 1.49, "PBEsol": 1.15, "RPBE": 1.31}, "r²SCAN's_range": [1.18, 1.78], "r²SCAN's_standard_error": 0.13, "methods'_agreement_beyond_0.05_eV": {"on_each_member's_sign": {"agree": 4, "disagree": 0}, "on_each_pair's_order": {"agree": 6, "disagree": 0}}}, "binding_to_the_vacancy_eV": {"count": 3, "mean": {"r²SCAN": -0.07, "PBEsol": -0.17, "RPBE": -0.11}, "r²SCAN's_range": [-0.46, 0.48], "r²SCAN's_standard_error": 0.28, "methods'_agreement_beyond_0.05_eV": {"on_each_member's_sign": {"agree": 3, "disagree": 0}, "on_each_pair's_order": {"agree": 3, "disagree": 0}}}, "barrier_eV": {"count": 3, "mean": {"r²SCAN": 0.55, "PBEsol": 0.6, "RPBE": 0.47}, "r²SCAN's_range": [0.14, 1.31], "r²SCAN's_standard_error": 0.38, "methods'_agreement_beyond_0.05_eV": {"on_each_member's_sign": {"agree": 3, "disagree": 0}, "on_each_pair's_order": {"agree": 2, "disagree": 1}}}, "activation_over_the_host's_own_atom_eV": {"count": 3, "mean": {"r²SCAN": 0.28, "PBEsol": 0.38, "RPBE": 0.27}, "r²SCAN's_range": [0.19, 0.43], "r²SCAN's_standard_error": 0.08, "methods'_agreement_beyond_0.05_eV": {"on_each_member's_sign": {"agree": 3, "disagree": 0}, "on_each_pair's_order": {"agree": 2, "disagree": 0, "too_close_to_tell": 1}}}}}, "hops": [{"hop": 1, "cell": 1, "between_sites_of": "Pd", "barrier_eV": {"r²SCAN": 0.21, "PBEsol": 0.2, "RPBE": 0.11}, "end_over_start_eV": {"r²SCAN": -0.48, "PBEsol": -0.58, "RPBE": -0.5}, "substitution_energy_eV": {"r²SCAN": 1.18, "PBEsol": 0.91, "RPBE": 0.98}, "binding_to_the_vacancy_eV": {"r²SCAN": -0.24, "PBEsol": -0.25, "RPBE": -0.29}, "activation_over_the_host's_own_atom_eV": {"r²SCAN": 0.19, "PBEsol": 0.08, "RPBE": 0.17}, "barrier_of_the_host's_own_atom_eV": {"r²SCAN": 0.26, "PBEsol": 0.37, "RPBE": 0.22}, "vacancy's_formation_energy_with_no_guest_eV": {"r²SCAN": 0.85, "PBEsol": 0.96, "RPBE": 0.75}, "log10_of_the_hop's_rate_per_s": {"100 °C": {"r²SCAN": 10.0, "PBEsol": 10.2, "RPBE": 11.4, "spread": 1.4}, "400 °C": {"r²SCAN": 11.5, "PBEsol": 11.6, "RPBE": 12.3, "spread": 0.8}}, "in_r²SCAN": {"with_no_vacancy": {"distance_from_the_site_Å": 0.2, "neighbours": {"Pd": {"count": 10, "shortest_Å": 2.54, "mean_Å": 2.75}, "Si": {"count": 2, "shortest_Å": 2.57, "mean_Å": 2.77}}, "charge_e": 1.13, "volume_Å³": 13.8, "moment_μB": 0.0}, "at_the_start": {"neighbours": {"Pd": {"count": 9, "shortest_Å": 2.56, "mean_Å": 2.75}, "Si": {"count": 2, "shortest_Å": 2.58, "mean_Å": 2.7}}, "charge_e": 1.06, "volume_Å³": 14.9, "moment_μB": 0.0, "atoms_near": "Pd -2.11 -1.39 0.36; Pd 0.35 -2.52 -0.22; Si -1.07 0.35 -2.32; Pd 2.47 -0.79 -0.12; Pd 1.72 1.90 0.46; Pd -1.60 2.08 -0.75; Pd 0.86 1.65 -2.05; Pd -1.99 0.85 1.75; Si 0.13 1.41 2.44; Pd 1.00 -1.06 -2.44; Pd 2.13 0.13 2.50; Pd -1.71 -1.95 -2.46"}, "at_the_top": {"neighbours": {"Pd": {"count": 11, "shortest_Å": 2.47, "mean_Å": 2.86}, "Si": {"count": 1, "shortest_Å": 2.51, "mean_Å": 2.51}}, "charge_e": 1.0, "volume_Å³": 15.3, "moment_μB": 0.0, "atoms_near": "Pd 1.74 -1.65 0.60; Pd -1.85 -0.20 -1.69; Si 0.16 2.40 0.74; Pd -1.20 -2.36 -0.03; Pd 0.40 -1.71 -2.00; Pd -2.06 1.67 0.27; Pd 2.39 0.99 0.77; Pd 0.89 0.03 2.74; Pd 2.45 -0.05 -1.73; Pd 1.36 2.48 -1.33; Pd -0.78 -2.02 2.54; Pd -3.03 -0.66 1.52; Pd -1.62 1.09 2.99"}, "moving_most_across_the_top": "the guest", "at_the_end": {"neighbours": {"Pd": {"count": 9, "shortest_Å": 2.54, "mean_Å": 2.66}, "Si": {"count": 1, "shortest_Å": 2.62, "mean_Å": 2.62}}, "charge_e": 1.12, "volume_Å³": 14.1, "moment_μB": 0.0}, "jump_Å": 2.91, "neighbours_left_behind": 7, "other_atoms_that_moved_over_1_Å": ["Si 1.3", "Pd 1.3", "Si 1.1"], "band": [[0.0, 0.0], [0.8, 0.01], [1.2, 0.08], [1.9, 0.16], [2.7, -0.23], [3.0, -0.77], [2.9, -0.65]], "band's_warnings": ["neb_end_point"], "moved_with_spin": false, "rise_in_the_cell's_pressure_from_start_to_top_GPa": 0.09, "estimated_change_at_a_relaxed_volume_eV": {"barrier": 0.0}}, "notes_on_the_results": {"doubts": ["At the end, a host atom lies over 1 Å from its place in the hop of the host's own atom."]}}, {"hop": 2, "cell": 1, "between_sites_of": "Pd", "no_barrier": "Beside this guest, a host atom (Cu) moved into the vacancy, so the guest doesn't make this hop.", "no_binding": "The vacancy didn't stay open beside this guest.", "substitution_energy_eV": {"r²SCAN": 1.41, "PBEsol": 1.01, "RPBE": 1.22}, "barrier_of_the_host's_own_atom_eV": {"r²SCAN": 0.25, "PBEsol": 0.32, "RPBE": 0.18}, "vacancy's_formation_energy_with_no_guest_eV": {"r²SCAN": 1.24, "PBEsol": 1.41, "RPBE": 1.12}, "in_r²SCAN": {"with_no_vacancy": {"distance_from_the_site_Å": 0.1, "neighbours": {"Pd": {"count": 10, "shortest_Å": 2.46, "mean_Å": 2.76}, "Si": {"count": 3, "shortest_Å": 2.8, "mean_Å": 2.94}}, "charge_e": 1.16, "volume_Å³": 13.8, "moment_μB": 0.0}, "at_the_start": {"neighbours": {"Pd": {"count": 10, "shortest_Å": 2.56, "mean_Å": 2.65}, "Si": {"count": 1, "shortest_Å": 3.12, "mean_Å": 3.12}}, "charge_e": 1.24, "volume_Å³": 13.5, "moment_μB": 0.0, "atoms_near": "Pd 2.42 0.37 -0.74; Pd -1.84 -1.12 -1.39; Pd -0.77 0.13 2.44; Pd 0.00 2.50 -0.64; Pd -0.75 -2.27 1.00; Pd 1.76 -1.19 1.57; Pd 1.41 1.59 1.62; Pd -0.04 0.63 -2.60; Pd -2.48 0.98 0.45; Pd 1.23 -1.78 -1.95; Si -0.94 2.46 1.68"}}}, {"hop": 3, "cell": 3, "between_sites_of": "Pd", "barrier_eV": {"r²SCAN": 0.14, "PBEsol": 0.09, "RPBE": 0.18}, "end_over_start_eV": {"r²SCAN": -0.49, "PBEsol": -0.73, "RPBE": -0.41}, "substitution_energy_eV": {"r²SCAN": 1.58, "PBEsol": 1.27, "RPBE": 1.41}, "binding_to_the_vacancy_eV": {"r²SCAN": -0.46, "PBEsol": -0.47, "RPBE": -0.47}, "activation_over_the_host's_own_atom_eV": {"r²SCAN": 0.21, "PBEsol": 0.19, "RPBE": 0.26}, "barrier_of_the_host's_own_atom_eV": {"r²SCAN": 0.39, "PBEsol": 0.37, "RPBE": 0.39}, "vacancy's_formation_energy_with_no_guest_eV": {"r²SCAN": 1.16, "PBEsol": 1.4, "RPBE": 1.01}, "log10_of_the_hop's_rate_per_s": {"100 °C": {"r²SCAN": 10.9, "PBEsol": 11.6, "RPBE": 10.5, "spread": 1.1}, "400 °C": {"r²SCAN": 12.1, "PBEsol": 12.5, "RPBE": 11.8, "spread": 0.7}}, "in_r²SCAN": {"with_no_vacancy": {"distance_from_the_site_Å": 0.3, "neighbours": {"Pd": {"count": 11, "shortest_Å": 2.58, "mean_Å": 2.86}, "Si": {"count": 2, "shortest_Å": 2.5, "mean_Å": 2.62}}, "charge_e": 0.98, "volume_Å³": 14.6, "moment_μB": 0.0}, "at_the_start": {"neighbours": {"Pd": {"count": 11, "shortest_Å": 2.55, "mean_Å": 2.94}, "Si": {"count": 2, "shortest_Å": 2.46, "mean_Å": 2.57}}, "charge_e": 0.9, "volume_Å³": 15.9, "moment_μB": 0.0, "atoms_near": "Si 2.20 0.47 0.99; Pd 0.68 -1.83 -1.65; Pd -1.49 2.00 -0.61; Pd -1.84 -0.74 1.74; Si -1.26 -2.37 -0.09; Pd 0.68 2.50 0.97; Pd 0.93 2.03 -1.81; Pd 0.40 -2.28 1.72; Pd 0.48 0.59 2.91; Pd -2.95 -0.35 -0.67; Pd 2.88 0.22 -1.36; Pd 2.71 -1.94 0.17; Pd -1.79 2.12 2.03"}, "at_the_top": {"neighbours": {"Cu": {"count": 1, "shortest_Å": 3.04, "mean_Å": 3.04}, "Pd": {"count": 10, "shortest_Å": 2.49, "mean_Å": 2.91}, "Si": {"count": 2, "shortest_Å": 2.82, "mean_Å": 2.86}}, "charge_e": 1.03, "volume_Å³": 16.2, "moment_μB": 0.0, "atoms_near": "Pd 0.97 -2.28 -0.27; Pd 1.25 2.24 -0.38; Pd -1.33 2.10 0.87; Pd -2.70 -0.29 0.54; Pd 0.04 1.25 -2.48; Si -1.22 -2.28 1.13; Si 1.90 0.01 2.17; Pd 2.94 0.03 0.02; Pd -1.81 -2.11 -1.21; Cu -2.29 1.44 -1.38; Pd 2.12 -0.49 -2.37; Pd 0.72 2.03 2.49; Pd 0.59 -2.00 2.63"}, "moving_most_across_the_top": "the guest", "at_the_end": {"neighbours": {"Cu": {"count": 2, "shortest_Å": 2.71, "mean_Å": 2.73}, "Pd": {"count": 9, "shortest_Å": 2.57, "mean_Å": 2.74}}, "charge_e": 1.1, "volume_Å³": 15.4, "moment_μB": 0.0}, "jump_Å": 2.56, "neighbours_left_behind": 9, "other_atoms_that_moved_over_1_Å": [], "band": [[0.0, 0.0], [0.2, 0.12], [0.4, 0.22], [0.5, 0.24], [0.8, 0.33], [1.4], [2.0, 0.06], [2.4, -0.2], [2.5, -0.25], [2.5, -0.31], [2.6]], "moved_with_spin": false, "rise_in_the_cell's_pressure_from_start_to_top_GPa": -0.13, "estimated_change_at_a_relaxed_volume_eV": {"barrier": 0.0}}}, {"hop": 4, "cell": 3, "between_sites_of": "Pd", "doubts": ["Some of these results are doubtful; see the notes after them."], "barrier_eV": {"r²SCAN": 1.31, "PBEsol": 1.5, "RPBE": 1.12}, "end_over_start_eV": {"r²SCAN": 0.82, "PBEsol": 0.92, "RPBE": 0.74}, "substitution_energy_eV": {"r²SCAN": 1.78, "PBEsol": 1.41, "RPBE": 1.6}, "binding_to_the_vacancy_eV": {"r²SCAN": 0.48, "PBEsol": 0.19, "RPBE": 0.41}, "activation_over_the_host's_own_atom_eV": {"r²SCAN": 0.43, "PBEsol": 0.88, "RPBE": 0.39}, "barrier_of_the_host's_own_atom_eV": {"r²SCAN": 0.4, "PBEsol": 0.43, "RPBE": 0.32}, "vacancy's_formation_energy_with_no_guest_eV": {"r²SCAN": 1.15, "PBEsol": 1.27, "RPBE": 1.01}, "log10_of_the_hop's_rate_per_s": {"100 °C": {"r²SCAN": -4.8, "PBEsol": -7.4, "RPBE": -2.3, "spread": 5.1}, "400 °C": {"r²SCAN": 3.4, "PBEsol": 1.9, "RPBE": 4.7, "spread": 2.8}}, "in_r²SCAN": {"with_no_vacancy": {"distance_from_the_site_Å": 0.2, "neighbours": {"Cu": {"count": 2, "shortest_Å": 2.57, "mean_Å": 2.67}, "Pd": {"count": 10, "shortest_Å": 2.58, "mean_Å": 2.88}, "Si": {"count": 1, "shortest_Å": 2.53, "mean_Å": 2.53}}, "charge_e": 0.93, "volume_Å³": 15.0, "moment_μB": 0.0}, "at_the_start": {"neighbours": {"Cu": {"count": 2, "shortest_Å": 2.67, "mean_Å": 2.69}, "Pd": {"count": 8, "shortest_Å": 2.57, "mean_Å": 2.67}, "Si": {"count": 1, "shortest_Å": 2.62, "mean_Å": 2.62}}, "charge_e": 1.08, "volume_Å³": 14.0, "moment_μB": 0.0, "atoms_near": "Pd 1.83 -0.12 -1.80; Pd -2.00 -1.63 -0.08; Pd 0.68 2.27 -1.02; Pd 2.35 -0.73 0.90; Si -2.23 0.86 -1.07; Pd 0.25 -0.45 2.59; Cu 0.45 -2.60 0.39; Pd -2.19 0.66 1.43; Cu -0.19 -1.94 -1.90; Pd 1.16 1.84 1.66; Pd -0.64 0.42 -2.80; Si 2.91 1.32 -0.07"}, "at_the_top": {"neighbours": {"Pd": {"count": 10, "shortest_Å": 2.53, "mean_Å": 2.8}, "Si": {"count": 1, "shortest_Å": 2.46, "mean_Å": 2.46}}, "charge_e": 1.03, "volume_Å³": 14.5, "moment_μB": 0.0, "atoms_near": "Si -1.69 -0.76 -1.62; Pd 1.62 1.51 -1.23; Pd -2.08 -0.73 1.36; Pd 1.94 0.73 1.63; Pd -0.83 -2.51 -0.17; Pd 0.52 -1.46 2.15; Pd 1.79 -1.13 -1.68; Pd -0.70 2.63 0.08; Pd -0.84 1.53 -2.35; Si -1.95 1.66 1.89; Pd -2.93 1.19 -0.47; Pd 2.75 -1.96 0.72; Si 1.54 3.02 0.79; Si 3.48 0.07 -0.20"}, "moving_most_across_the_top": "the guest", "at_the_end": {"neighbours": {"Pd": {"count": 9, "shortest_Å": 2.53, "mean_Å": 2.78}, "Si": {"count": 3, "shortest_Å": 2.51, "mean_Å": 2.61}}, "charge_e": 0.88, "volume_Å³": 14.7, "moment_μB": 0.0}, "jump_Å": 2.36, "neighbours_left_behind": 6, "other_atoms_that_moved_over_1_Å": [], "band": [[0.0, 0.0], [0.1, 0.25], [0.4], [1.4, 1.32], [2.2, 0.93], [2.4, 0.56], [2.4, 0.87]], "band's_warnings": ["neb_end_point"], "other_bands'_tops_eV": ["1.32"], "moved_with_spin": false, "rise_in_the_cell's_pressure_from_start_to_top_GPa": 0.51, "estimated_change_at_a_relaxed_volume_eV": {"barrier": 0.0}}, "notes_on_the_results": {"doubts": ["At the start, a host atom lies over 1 Å from its place in the hop of the host's own atom.", "At the end, a host atom lies over 1 Å from its place in the hop of the host's own atom."]}}], "run_times": ["r²SCAN relaxations and elastic bands in our DFT code, for a hop into a vacancy, 6 runs (99 atoms): 28 to 76 s each on one H200.", "searches for lower electronic states, and single points in r²SCAN, PBEsol and RPBE, in our DFT code, 12 runs (99 to 100 atoms): 39 to 110 s each on one H200.", "a search for paths on the learned potential PET-MAD-S 1.6, 4 runs (99 atoms): 548 to 693 s each on 4 vCPUs (AMD EPYC, Intel Xeon).", "r²SCAN relaxations in our DFT code, of a guest on the host's site, 4 runs (100 atoms): 11 to 18 s each on one H200.", "r²SCAN relaxations and elastic bands in our DFT code, for a hop into a vacancy, 2 runs (99 atoms): 30 to 39 s each on one H100.", "r²SCAN relaxation of an element's crystal in our DFT code, 2 runs (1 atoms): 9 s each on 8 vCPUs (AMD EPYC).", "PBEsol relaxation of an element's crystal in our DFT code, 2 runs (1 atoms): 7 to 9 s each on 8 vCPUs (AMD EPYC).", "RPBE relaxation of an element's crystal in our DFT code, 2 runs (1 atoms): 8 s each on 8 vCPUs (AMD EPYC).", "searches for lower electronic states, and single points in r²SCAN, PBEsol and RPBE, in our DFT code, 3 runs (100 atoms): 29 to 38 s each on one H100."]}